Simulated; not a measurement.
{"formula": "In2AlSb3", "space_group": "I-4m2", "property": "point defect", "of": {"defect": "Sb vacancy", "site": ["Sb", "2c", 0, 0.5, 0.25]}, "method": {"name": "DD-RSH-CAM supercell at one k-point, with the atoms held where r²SCAN+rVV10 left them after a search in PBEsol, and corrected for its size", "program": "Our DFT code for the hybrid's energies, with VASP 6.6.1 for the search and the defect's orbitals, our DFT code for the band gap and the permittivities, our DFT code for the step to the valence-band top, and pydefect 0.10.1 for the correction", "known_error": "Seven anion vacancies' levels were 0.2 eV from measured ones on average. Any check of this hybrid's levels against measurement, here or in the notes, used r²SCAN's step from the supercell's highest filled level to the valence-band top. None was repeated with the hybrid's own step, which is used here. That step is calculated in our DFT code. Those checks against measurement, and any on this hybrid's levels in the notes, took its energies from VASP, and weren't repeated with our DFT code's, which are used here."}, "notes": ["Charges from +3 to −3 were calculated, in a supercell of 54 atoms whose images lie 13.6 Å apart. There, at one mean-value k-point, away from Γ, VASP relaxed 20 defect structures with PBEsol, and then, with r²SCAN+rVV10, the best at each charge that the defect held. A relaxation stops, often at its first step in the second functional, once it is predicted to gain under 4 meV more in the first or 8 meV in the second, and that gain is counted. One that runs out of steps may have up to 50 meV left. The size correction (after Kumagai and Oba) uses a static permittivity of 14.4 to 14.7 by axis. Of two sites it is on the one that is lowest at a charge of +3, by 0.30 eV in PBEsol. Its other charges were started only there, and on another site its levels may differ.", "The remaining notes are on the crystal's structure and ground state.", "Without spin–orbit coupling, a narrow gap in r²SCAN+rVV10 of a compound of Sb, Te, Hg or Tl can be too wide as well as too narrow.", "With spin–orbit coupling a gap in r²SCAN+rVV10 is usually too narrow, so it needn't be nearer the real one than the gap without."], "caution": "Some of these results are doubtful; see the notes after them.", "values": {"host_band_gap_eV": 1.03, "stable_charges": [1, -1, -3], "further_charges_may_be_stable": true, "transition_levels": [{"charges": "+1/-1", "above_valence_band_eV": 0.32, "below_conduction_band_eV": 0.7}, {"charges": "-1/-3", "above_valence_band_eV": 0.98, "below_conduction_band_eV": 0.05}]}, "structure": {"cell": {"a": 4.519, "c": 19.214}, "sites": [["In", "4e", 0, 0, 0.3365], ["Al", "2a", 0, 0, 0], ["Sb", "2c", 0, 0.5, 0.25], ["Sb", "4f", 0, 0.5, 0.5762]], "relaxed_in": "r²SCAN+rVV10", "starting_structure": "a calculated one, made by putting other elements into a structure from the Materials Project or the Crystallography Open Database and relaxing it with the learned potential PET-OMat"}, "ground_state": {"method": "r²SCAN+rVV10", "program": "our DFT code", "energy_above_hull_meV_per_atom": 8, "magnetic_order": "none"}, "notes_on_the_results": {"notes": ["VASP then ran DD-RSH-CAM on five of the defect's structures and on the perfect cell, with the atoms held. Those are the states that were stable in r²SCAN or might become so, and the hybrid hasn't tested any other charge. The valence-band top is the perfect cell's highest level, moved by DD-RSH-CAM's own step from its k-point to the true top, and the gap of 1.0 eV is DD-RSH-CAM's by our DFT code. These values leave out spin–orbit coupling, which narrows the ground state's gap by 0.21 eV. The step from the perfect cell's highest filled level to the valence-band top is 0.20 eV, by two DD-RSH-CAM runs in our DFT code on r²SCAN+rVV10's structures: the perfect supercell at its one k-point, and the crystal's own cell on a k-mesh. Having only one k-point shifts that level, usually downwards through the exact exchange, and counting the step from it cancels that error. DD-RSH-CAM's share of exact exchange falls from 100% at short range to 8% at long range, which is the inverse of the crystal's electronic permittivity, and is half way between at 0.4 Å. Our DFT code then ran each of VASP's DD-RSH-CAM supercells again, with its own PAW files, starting from VASP's spins, and sought no other spin. The hybrid's energies and forces, the potentials for its size corrections and the perfect cell's levels are all our DFT code's. VASP's runs give only the shapes and heights of the defect's orbitals, which decide whether a state counts, and the atoms' shares of the spin.", "As the Fermi level rises through the gap, the defect's charge goes from +1 to −1, then −3. (+1/−1) lies 0.32 eV above the valence-band top and 0.70 eV below the conduction-band bottom. It takes more than one electron at once, but there the charge 0 lies 0.09 eV higher, so near that a negative U isn't shown. (−1/−3) lies 0.98 eV above the valence-band top and 0.05 eV below the conduction-band bottom. It takes more than one electron at once, but there the charge −2 lies 0.03 eV higher, so near that a negative U isn't shown.", "Counting from the valence-band top, the study from r²SCAN+rVV10's energies, in HSE06's gap of 0.9 eV, has (+1/−1) at 0.25 eV; (−1/−3) at 0.91 eV. That puts (+1/−1) 0.69 eV and (−1/−3) 0.03 eV below HSE06's conduction-band bottom.", "At a charge of +1, its 4 nearest In (at first 2.80 Å away) move by up to 0.6 Å outwards and 0.5 Å inwards. At a charge of −1, its 4 nearest In (at first 2.80 Å away) move about 0.5 Å inwards. At a charge of −3, its 4 nearest In (at first 2.80 Å away) move about 0.75 Å inwards.", "That near the conduction-band bottom, and at so high a charge, (−1/−3) may not lie in the gap at all, given the error of the correction for the cell's size."]}, "run_times": {"this_property": ["Our DFT code, r²SCAN DFPT permittivity and Born charges with their ground state (6 atoms, 243 k-points, further k-points of its own for the field's response): 36 s on 16 vCPUs (AMD EPYC).", "Our DFT code, RPA@r²SCAN dielectric matrix at one q-point with its ground state (6 atoms, 9 k-points, 818 empty bands, 150 eV screening cutoff): 41 s on 16 vCPUs (AMD EPYC).", "Our DFT code, DD-RSH-CAM single point (6 atoms, 72 k-points): 29 s on 16 vCPUs (AMD EPYC).", "Our DFT code, r²SCAN single point, 2 runs (6 atoms): 7 s (75 k-points) and 12 s (243 k-points) on 4 vCPUs (AMD EPYC).", "Our DFT code, r²SCAN single point with band energies, 3 runs (6 atoms, 147 k-points): from 7 s (bands at 4 k-points) to 18 s (bands at 65 k-points) on 4 vCPUs (AMD EPYC), summing to 33 s.", "Our DFT code, HSE06 single point (6 atoms, 72 k-points): 26 s on 16 vCPUs (AMD EPYC).", "Our DFT code, r²SCAN DFPT Γ-point phonons, permittivity and Born charges with their ground state (6 atoms, 243 k-points, further k-points of its own for the field's response): 49 s on 16 vCPUs (AMD EPYC).", "pydefect, finite-size charge corrections, 29 runs: 2 to 5 s each on 4 vCPUs, summing to 80 s.", "Our DFT code, DD-RSH-CAM single point of the perfect supercell for the step to the valence-band top (54 atoms, 1 k-point): 20 s on 16 vCPUs (Intel Xeon).", "Our DFT code, DD-RSH-CAM single point with band edges for the step to the valence-band top (6 atoms, 108 k-points): 13 s on 16 vCPUs (Intel Xeon).", "Our DFT code, DD-RSH-CAM single point of a supercell, 6 runs (1 k-point): from 74 s (53 atoms) to 4.6 min (53 atoms, spin-polarised) on 4 vCPUs (Intel Xeon), summing to 16 min.", "Its runs, timed or not, include those on the perfect crystal, and the semilocal search for the defect's structures."]}}